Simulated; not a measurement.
{"subject": "Diffusion of Rh along the (10-12)[1-210] symmetric tilt boundary of Ru (hcp)", "series": ["Solutes and the host's own atoms diffusing along the (10-12)[1-210] symmetric tilt boundary of Ru (hcp), in which the moving element changes", "Diffusion of Rh along grain boundaries of Ru (hcp), in which the boundary changes", "Diffusion of Rh along the (10-12)[1-210] symmetric tilt boundary of metals, in which the host changes"], "method": "Plane-wave PAW r²SCAN, at a cutoff of 450 eV, with no spin–orbit coupling, zero-point energy, tunnelling or entropy. The periodic cell has 128 sites and one defect, 8.3 Å from its images. Its size is fixed, as are the atoms at its second boundary, 12.7 Å away. The perfect crystal's cell has 96 sites, and meshes that are about as dense. A learned potential proposed the defect's forms and the hops between them, some of several atoms at once, within about 4.5 Å of the boundary. An optimiser of ours then relaxed on r²SCAN's forces the forms that might be lowest, and the forms and saddles of the lowest routes, aiming at 0.03 eV/Å, on 6 k-points and with a Gaussian smearing of 0.25 eV. Those runs had no spin. It passed by those of the host's hops that the potential, corrected by the case's DFT results, put about 0.3 eV or more under their route's top. Hops in which atoms pass from site to site in a ring round the cell were left out. Each relaxed hop was traced from end to end, in steps that move no atom by more than about 1 Å, so a short one may have no points but its ends and its top. No frequencies were calculated. Each energy is a single point on 36 k-points, with a search for lower electronic states, extrapolated from a smearing of 0.15 eV. There the program solves a few k-points and interpolates to the rest, and the search's trials take a coarser mesh. The other methods are such single points on r²SCAN's deciding structures, on 36 k-points, scaled to their own volume of Ru: PBEsol (360 eV, lengths × 0.9954) and RPBE (360 eV, lengths × 1.0116). Lengths, charges and moments are r²SCAN's. A route is a chain of hops that carries Rh on without end, at least partly along the named direction, and its migration barrier is its highest point over that defect's lowest form. A guest and its vacancy or extra atom travel together, within about half the cell's width, so routes on which they part are left out. Each activation energy counts from the lowest state in its own cell, so where the boundary binds the mover it can have a higher one than the crystal and still carry more. An activation energy adds the cost of forming that defect from the lowest state of Rh in the same cell, with the host's atoms taken from or given to the perfect crystal.", "known_errors": "In random cases without a gap, a second search, twice as hard and on another potential, changed the easiest direction's value by 0.03 eV on average (2% of the mean value), and by over 0.1 eV in 4 of 32, and the other direction's by 0.02 eV on average (1% of the mean value), and by over 0.1 eV in 3 of 32. In tests, mostly of metals' grain boundaries, a new search in a cell of about twice the area changed the easiest direction's value by 0.15 eV on average (8% of the mean value), and by over 0.1 eV in 7 of 12, and the other direction's by 0.13 eV on average (6% of the mean value), and by over 0.1 eV in 3 of 11. One ordered boundary or interface at 0 K isn't a real one, which is more disordered and has many routes.", "lab_check": "This sort missed its lab check, of activation energies in metals. Differences between guests in one metal were off by 0.41 eV, or 148% of their measured size. Differences between metals' self-diffusion were off by 0.50 eV, or 54% of their measured size. Most guests' measurements are of the triple product, which includes segregation, and were compared with the route's top over the guest in the perfect crystal. The median of three of our higher-energy boundaries stood for a polycrystal. Each was taken in its easiest direction, though a real polycrystal needs the harder ones too.", "clean_boundary": {"method": "r²SCAN", "crystal": "hcp", "disorientation_deg": 84.59, "energy_J_m2": 0.97, "excess_volume_A": 0.09, "work_of_separation_J_m2": 5.69, "roomiest_hole_radius_A": 1.89, "roomiest_hole_radius_in_the_bulk_A": 1.89, "repeat_in_coincidence_cells": 1, "found_by": "A search of 2,447 trials on interatomic potentials, ranked by the learned PET-MAD, varied the grains' slide, the boundary's number of atoms and its repeat, at the crystal's composition. r²SCAN relaxed the lowest candidates, and this is the lowest of those that ended soundly, or the simplest that ties with it."}, "in_the_perfect_crystal": [{"defect": "Rh on a site", "searched": {"PET-MAD": {"starts": 5, "forms": 1}, "r²SCAN": {"forms": 1}}, "forms": [{"form": "A", "Rh": {"neighbours_A": {"Ru": [2.65, 2.65, 2.65, 2.65, 2.65, 2.65, 2.71, 2.71, 2.71, 2.71, 2.71, 2.71]}, "next_atom_beyond_those_A": 3.78, "Voronoi_volume_A3": 13.6, "from_the_nearest_Ru_site_A": 0.0, "Bader_charge_e": -0.23}, "over_the_lowest_form_eV": {"r²SCAN": 0.0}}], "lowest_form_over_the_lowest_state_of_Rh_here_eV": {"r²SCAN": 0.0, "PBEsol": 0.0, "RPBE": 0.0}}, {"defect": "Rh in place of Ru, with one Ru vacancy", "searched": {"PET-MAD": {"starts": 40, "forms": 10, "paths": 33}, "r²SCAN": {"forms": 8, "paths": 3, "further_tops_looked_at": 3}}, "forms": [{"form": "A", "Rh": {"neighbours_A": {"Ru": [2.64, 2.64, 2.65, 2.65, 2.66, 2.66, 2.69, 2.7, 2.72, 2.72, 2.74]}, "next_atom_beyond_those_A": 3.75, "Voronoi_volume_A3": 14.6, "from_the_nearest_Ru_site_A": 0.02, "Bader_charge_e": -0.23}, "emptiest_Ru_site_before_it_was_emptied": {"neighbours_A": {"Ru": [2.64, 2.64, 2.64, 2.64, 2.64, 2.64, 2.7, 2.7, 2.7, 2.7, 2.7, 2.7]}, "next_atom_beyond_those_A": 3.78, "Voronoi_volume_A3": 13.5}, "nearest_atom_to_that_site_now_A": 2.61, "Rh_to_that_A": 2.69, "over_the_lowest_form_eV": {"r²SCAN": 0.0}}, {"form": "B", "Rh": {"neighbours_A": {"Ru": [2.64, 2.64, 2.64, 2.65, 2.65, 2.65, 2.7, 2.7, 2.7, 2.7, 2.7, 2.7]}, "next_atom_beyond_those_A": 3.78, "Voronoi_volume_A3": 13.5, "from_the_nearest_Ru_site_A": 0.0, "Bader_charge_e": -0.23}, "emptiest_Ru_site_before_it_was_emptied": {"neighbours_A": {"Ru": [2.64, 2.64, 2.64, 2.64, 2.64, 2.64, 2.7, 2.7, 2.7, 2.7, 2.7, 2.7]}, "next_atom_beyond_those_A": 3.78, "Voronoi_volume_A3": 13.5}, "nearest_atom_to_that_site_now_A": 2.59, "Rh_to_that_A": 4.26, "over_the_lowest_form_eV": {"r²SCAN": 0.07}}, {"form": "C", "Rh": {"neighbours_A": {"Ru": [2.65, 2.65, 2.65, 2.65, 2.65, 2.66, 2.71, 2.71, 2.71, 2.71, 2.71, 2.71]}, "next_atom_beyond_those_A": 3.78, "Voronoi_volume_A3": 13.6, "from_the_nearest_Ru_site_A": 0.0, "Bader_charge_e": -0.22}, "emptiest_Ru_site_before_it_was_emptied": {"neighbours_A": {"Ru": [2.64, 2.64, 2.64, 2.64, 2.64, 2.64, 2.7, 2.7, 2.7, 2.7, 2.7, 2.7]}, "next_atom_beyond_those_A": 3.78, "Voronoi_volume_A3": 13.5}, "nearest_atom_to_that_site_now_A": 2.61, "Rh_to_that_A": 4.68, "over_the_lowest_form_eV": {"r²SCAN": 0.09}}, {"form": "D", "Rh": {"neighbours_A": {"Ru": [2.65, 2.65, 2.65, 2.65, 2.65, 2.65, 2.7, 2.7, 2.71, 2.71, 2.72, 2.72]}, "next_atom_beyond_those_A": 3.77, "Voronoi_volume_A3": 13.6, "from_the_nearest_Ru_site_A": 0.01, "Bader_charge_e": -0.22}, "emptiest_Ru_site_before_it_was_emptied": {"neighbours_A": {"Ru": [2.64, 2.64, 2.64, 2.64, 2.64, 2.64, 2.7, 2.7, 2.7, 2.7, 2.7, 2.7]}, "next_atom_beyond_those_A": 3.78, "Voronoi_volume_A3": 13.5}, "nearest_atom_to_that_site_now_A": 2.61, "Rh_to_that_A": 4.69, "over_the_lowest_form_eV": {"r²SCAN": 0.11}}], "lowest_form_over_the_lowest_state_of_Rh_here_eV": {"r²SCAN": 2.76, "PBEsol": 2.99, "RPBE": 2.59}, "main_hops": [{"hop": 1, "between_forms": ["A", "A"], "atoms_that_move_A": [["Rh", 2.67]], "Rh_at_the_top": {"neighbours_A": {"Ru": [2.4, 2.46, 2.46, 2.57, 2.8, 2.8, 2.81, 2.81]}, "next_atom_beyond_those_A": 3.47, "Voronoi_volume_A3": 16.8, "Bader_charge_e": -0.12}, "top_over_its_two_ends_eV": {"r²SCAN": [2.26, 2.26]}, "top_over_the_lowest_form_eV": {"r²SCAN": 2.26}}, {"hop": 2, "between_forms": ["A", "A"], "atoms_that_move_A": [["Ru", 2.69]], "Ru_at_the_top": {"neighbours_A": {"Ru": [2.37, 2.44, 2.44, 2.8, 2.8, 2.8, 2.8], "Rh": [2.57]}, "next_atom_beyond_those_A": 3.47, "Voronoi_volume_A3": 16.7, "Bader_charge_e": 0.12}, "top_over_its_two_ends_eV": {"r²SCAN": [2.32, 2.32]}, "top_over_the_lowest_form_eV": {"r²SCAN": 2.32}}, {"hop": 3, "between_forms": ["A", "D"], "atoms_that_move_A": [["Ru", 2.68]], "Ru_at_the_top": {"neighbours_A": {"Ru": [2.39, 2.44, 2.44, 2.55, 2.8, 2.81, 2.82, 2.82]}, "next_atom_beyond_those_A": 3.47, "Voronoi_volume_A3": 16.8, "Bader_charge_e": 0.09}, "top_over_its_two_ends_eV": {"r²SCAN": [2.4, 2.29]}, "top_over_the_lowest_form_eV": {"r²SCAN": 2.4}}], "lowest_route_in_any_direction": {"hops_in_a_repeat": 5, "repeat_A": 2.7, "highest_hop": 3, "migration_barrier_eV": {"r²SCAN": 2.4, "PBEsol": 2.47, "RPBE": 2.2}}}, {"defect": "Rh as an interstitial, or on a site beside an interstitial Ru atom", "not_calculated": "The learned potential put this defect's forms, and any routes that it found, over 1 eV above another's."}], "at_the_boundary": [{"defect": "Rh on a site", "searched": {"PET-MAD": {"starts": 22, "forms": 6}, "r²SCAN": {"forms": 6}}, "forms": [{"form": "A", "Rh": {"height_A": 0.0, "neighbours_A": {"Ru": [2.58, 2.7, 2.7, 2.7, 2.7, 2.71, 2.71, 2.91, 2.92, 2.92, 2.92, 2.94, 2.95]}, "next_atom_beyond_those_A": 3.73, "Voronoi_volume_A3": 14.9, "from_the_nearest_Ru_site_A": 0.03, "Bader_charge_e": -0.2}, "over_the_lowest_form_eV": {"r²SCAN": 0.0}}, {"form": "B", "Rh": {"height_A": 3.44, "neighbours_A": {"Ru": [2.64, 2.66, 2.66, 2.66, 2.68, 2.68, 2.71, 2.71, 2.72, 2.72, 2.72, 2.72]}, "next_atom_beyond_those_A": 3.54, "Voronoi_volume_A3": 13.8, "from_the_nearest_Ru_site_A": 0.01, "Bader_charge_e": -0.22}, "over_the_lowest_form_eV": {"r²SCAN": 0.07}}, {"form": "C", "Rh": {"height_A": 1.95, "neighbours_A": {"Ru": [2.55, 2.55, 2.6, 2.61, 2.61, 2.69, 2.69, 2.7, 2.7, 2.83, 2.93, 2.93]}, "next_atom_beyond_those_A": 3.63, "Voronoi_volume_A3": 13.8, "from_the_nearest_Ru_site_A": 0.01, "Bader_charge_e": -0.23}, "over_the_lowest_form_eV": {"r²SCAN": 0.09}}], "lowest_form_over_the_lowest_state_of_Rh_here_eV": {"r²SCAN": 0.0, "PBEsol": 0.0, "RPBE": 0.0}}, {"defect": "Rh in place of Ru, with one Ru vacancy", "searched": {"PET-MAD": {"starts": 122, "forms": 105, "paths": 375}, "r²SCAN": {"forms": 23, "paths": 19, "further_tops_looked_at": 19}}, "forms": [{"form": "A", "Rh": {"height_A": 0.0, "neighbours_A": {"Ru": [2.7, 2.71, 2.76, 2.76, 2.76, 2.76, 2.77, 2.78, 2.78, 2.78, 2.91, 2.92]}, "next_atom_beyond_those_A": 3.68, "Voronoi_volume_A3": 15.5, "from_the_nearest_Ru_site_A": 0.13, "Bader_charge_e": -0.22}, "emptiest_Ru_site_before_it_was_emptied": {"height_A": 0.0, "neighbours_A": {"Ru": [2.53, 2.53, 2.53, 2.53, 2.59, 2.64, 2.64, 2.64, 2.64, 2.7, 2.7]}, "next_atom_beyond_those_A": 3.55, "Voronoi_volume_A3": 12.9}, "nearest_atom_to_that_site_now_A": 2.41, "Rh_to_that_A": 2.46, "over_the_lowest_form_eV": {"r²SCAN": 0.0}}, {"form": "B", "Rh": {"height_A": 0.0, "neighbours_A": {"Ru": [2.51, 2.51, 2.54, 2.54, 2.61, 2.62, 2.62, 2.64, 2.64, 2.68]}, "next_atom_beyond_those_A": 3.51, "Voronoi_volume_A3": 13.4, "from_the_nearest_Ru_site_A": 0.04, "Bader_charge_e": -0.26}, "emptiest_Ru_site_before_it_was_emptied": {"height_A": 0.0, "neighbours_A": {"Ru": [2.53, 2.53, 2.53, 2.53, 2.59, 2.64, 2.64, 2.64, 2.64, 2.7, 2.7]}, "next_atom_beyond_those_A": 3.55, "Voronoi_volume_A3": 12.9}, "nearest_atom_to_that_site_now_A": 2.4, "Rh_to_that_A": 2.74, "over_the_lowest_form_eV": {"r²SCAN": 0.21}}, {"form": "C", "Rh": {"height_A": 2.89, "neighbours_A": {"Ru": [2.58, 2.63, 2.64, 2.64, 2.67, 2.68, 2.68, 2.68, 2.74, 2.76, 2.96]}, "next_atom_beyond_those_A": 3.73, "Voronoi_volume_A3": 15.1, "from_the_nearest_Ru_site_A": 0.08, "Bader_charge_e": -0.22}, "emptiest_Ru_site_before_it_was_emptied": {"height_A": 1.95, "neighbours_A": {"Ru": [2.53, 2.53, 2.59, 2.6, 2.6, 2.67, 2.67, 2.7, 2.7, 2.81, 2.93, 2.93]}, "next_atom_beyond_those_A": 3.66, "Voronoi_volume_A3": 13.6}, "nearest_atom_to_that_site_now_A": 2.38, "Rh_to_that_A": 2.52, "over_the_lowest_form_eV": {"r²SCAN": 0.71}}, {"form": "D", "Rh": {"height_A": 1.95, "neighbours_A": {"Ru": [2.48, 2.56, 2.58, 2.59, 2.61, 2.68, 2.71, 2.72, 2.85, 2.93, 2.96]}, "next_atom_beyond_those_A": 3.6, "Voronoi_volume_A3": 14.5, "from_the_nearest_Ru_site_A": 0.03, "Bader_charge_e": -0.25}, "emptiest_Ru_site_before_it_was_emptied": {"height_A": 1.95, "neighbours_A": {"Ru": [2.53, 2.53, 2.59, 2.6, 2.6, 2.67, 2.67, 2.7, 2.7, 2.81, 2.93, 2.93]}, "next_atom_beyond_those_A": 3.66, "Voronoi_volume_A3": 13.6}, "nearest_atom_to_that_site_now_A": 2.38, "Rh_to_that_A": 2.7, "over_the_lowest_form_eV": {"r²SCAN": 0.76}}, {"form": "E", "Rh": {"height_A": 0.01, "neighbours_A": {"Ru": [2.59, 2.67, 2.69, 2.69, 2.71, 2.74, 2.87, 2.9, 2.91, 2.91, 2.92, 2.93]}, "next_atom_beyond_those_A": 3.68, "Voronoi_volume_A3": 16.0, "from_the_nearest_Ru_site_A": 0.04, "Bader_charge_e": -0.2}, "emptiest_Ru_site_before_it_was_emptied": {"height_A": 1.31, "neighbours_A": {"Ru": [2.62, 2.64, 2.64, 2.65, 2.65, 2.67, 2.67, 2.7, 2.7, 2.71, 2.71, 2.81]}, "next_atom_beyond_those_A": 3.66, "Voronoi_volume_A3": 13.6}, "nearest_atom_to_that_site_now_A": 2.51, "Rh_to_that_A": 2.69, "over_the_lowest_form_eV": {"r²SCAN": 0.88}}, {"form": "F", "Rh": {"height_A": 1.95, "neighbours_A": {"Ru": [2.54, 2.56, 2.58, 2.6, 2.63, 2.75, 2.78, 2.82, 2.84, 2.84, 3.06]}, "next_atom_beyond_those_A": 3.37, "Voronoi_volume_A3": 15.4, "from_the_nearest_Ru_site_A": 0.21, "Bader_charge_e": -0.21}, "emptiest_Ru_site_before_it_was_emptied": {"height_A": 2.92, "neighbours_A": {"Ru": [2.6, 2.6, 2.63, 2.63, 2.63, 2.65, 2.65, 2.7, 2.7, 2.74, 2.74, 2.94]}, "next_atom_beyond_those_A": 3.77, "Voronoi_volume_A3": 13.6}, "nearest_atom_to_that_site_now_A": 2.41, "Rh_to_that_A": 2.41, "over_the_lowest_form_eV": {"r²SCAN": 1.01}}, {"form": "G", "Rh": {"height_A": 1.32, "neighbours_A": {"Ru": [2.64, 2.64, 2.64, 2.67, 2.67, 2.68, 2.69, 2.7, 2.72, 2.74, 2.83]}, "next_atom_beyond_those_A": 3.63, "Voronoi_volume_A3": 15.1, "from_the_nearest_Ru_site_A": 0.03, "Bader_charge_e": -0.23}, "emptiest_Ru_site_before_it_was_emptied": {"height_A": 0.0, "neighbours_A": {"Ru": [2.59, 2.67, 2.67, 2.67, 2.67, 2.7, 2.7, 2.93, 2.93, 2.93, 2.93, 2.94, 2.94]}, "next_atom_beyond_those_A": 3.74, "Voronoi_volume_A3": 14.8}, "nearest_atom_to_that_site_now_A": 2.5, "Rh_to_that_A": 2.64, "over_the_lowest_form_eV": {"r²SCAN": 1.15}}, {"form": "H", "Rh": {"height_A": 0.0, "neighbours_A": {"Ru": [2.54, 2.55, 2.55, 2.55, 2.6, 2.64, 2.64, 2.67, 2.67, 2.69, 2.71]}, "next_atom_beyond_those_A": 3.52, "Voronoi_volume_A3": 13.1, "from_the_nearest_Ru_site_A": 0.01, "Bader_charge_e": -0.26}, "emptiest_Ru_site_before_it_was_emptied": {"height_A": 0.0, "neighbours_A": {"Ru": [2.59, 2.67, 2.67, 2.67, 2.67, 2.7, 2.7, 2.93, 2.93, 2.93, 2.93, 2.94, 2.94]}, "next_atom_beyond_those_A": 3.74, "Voronoi_volume_A3": 14.8}, "nearest_atom_to_that_site_now_A": 2.49, "Rh_to_that_A": 3.75, "over_the_lowest_form_eV": {"r²SCAN": 1.27}}], "lowest_form_over_the_lowest_state_of_Rh_here_eV": {"r²SCAN": 1.42, "PBEsol": 1.58, "RPBE": 1.36}, "main_hops": [{"hop": 1, "between_forms": ["C", "F"], "atoms_that_move_A": [["Rh", 2.33]], "Rh_at_the_top": {"height_A": 2.19, "neighbours_A": {"Ru": [2.45, 2.48, 2.6, 2.63, 2.64, 2.85, 3.06]}, "next_atom_beyond_those_A": 3.12, "Voronoi_volume_A3": 17.1, "Bader_charge_e": -0.15}, "top_over_its_two_ends_eV": {"r²SCAN": [1.48, 1.18]}, "top_over_the_lowest_form_eV": {"r²SCAN": 2.19}}, {"hop": 2, "between_forms": ["D", "one that isn't listed"], "atoms_that_move_A": [["Ru", 2.28]], "Ru_at_the_top": {"height_A": 0.88, "neighbours_A": {"Ru": [2.39, 2.49, 2.55], "Rh": [2.42]}, "next_atom_beyond_those_A": 2.81, "Voronoi_volume_A3": 16.7, "Bader_charge_e": 0.07}, "top_over_the_lowest_form_eV": {"r²SCAN": 2.3}}, {"hop": 3, "between_forms": ["D", "F"], "atoms_that_move_A": [["Ru", 2.45]], "Ru_at_the_top": {"height_A": 2.16, "neighbours_A": {"Ru": [2.43, 2.57, 2.59, 2.64, 2.86, 2.98, 3.05], "Rh": [2.47]}, "next_atom_beyond_those_A": 3.22, "Voronoi_volume_A3": 16.9, "Bader_charge_e": 0.08}, "top_over_its_two_ends_eV": {"r²SCAN": [1.62, 1.37]}, "top_over_the_lowest_form_eV": {"r²SCAN": 2.38}}, {"hop": 4, "between_forms": ["one that isn't listed", "H"], "atoms_that_move_A": [["Ru", 2.63]], "Ru_at_the_top": {"height_A": 0.0, "neighbours_A": {"Ru": [2.57, 2.57, 2.58, 2.58, 2.64], "Rh": [2.65]}, "next_atom_beyond_those_A": 3.22, "Voronoi_volume_A3": 18.6, "Bader_charge_e": 0.17, "moment_muB": 1.03}, "top_over_the_lowest_form_eV": {"r²SCAN": 2.6}}, {"hop": 5, "between_forms": ["B", "H"], "atoms_that_move_A": [["Ru", 2.37]], "Ru_at_the_top": {"height_A": 0.0, "neighbours_A": {"Ru": [2.44, 2.44, 2.47, 2.47]}, "next_atom_beyond_those_A": 2.83, "Voronoi_volume_A3": 17.4, "Bader_charge_e": 0.09, "moment_muB": 0.62}, "top_over_its_two_ends_eV": {"r²SCAN": [2.42, 1.36]}, "top_over_the_lowest_form_eV": {"r²SCAN": 2.63}}, {"hop": 6, "between_forms": ["E", "G"], "atoms_that_move_A": [["Rh", 2.66]], "Rh_at_the_top": {"height_A": 0.79, "neighbours_A": {"Ru": [2.46, 2.48, 2.55, 2.57, 2.82, 2.85, 2.92, 3.09]}, "next_atom_beyond_those_A": 3.41, "Voronoi_volume_A3": 17.9, "Bader_charge_e": -0.14}, "top_over_its_two_ends_eV": {"r²SCAN": [1.77, 1.5]}, "top_over_the_lowest_form_eV": {"r²SCAN": 2.65}}, {"hop": 7, "between_forms": ["one that isn't listed", "E"], "atoms_that_move_A": [["Ru", 2.31]], "Ru_at_the_top": {"height_A": 2.04, "neighbours_A": {"Ru": [2.44, 2.45, 2.55, 2.56, 2.57]}, "next_atom_beyond_those_A": 2.9, "Voronoi_volume_A3": 16.7, "Bader_charge_e": 0.07}, "top_over_the_lowest_form_eV": {"r²SCAN": 2.65}}, {"hop": 8, "between_forms": ["one that isn't listed", "one that isn't listed"], "atoms_that_move_A": [["Ru", 2.32]], "Ru_at_the_top": {"height_A": 2.05, "neighbours_A": {"Ru": [2.44, 2.45, 2.55, 2.55, 2.56]}, "next_atom_beyond_those_A": 2.88, "Voronoi_volume_A3": 16.7, "Bader_charge_e": 0.06}, "top_over_the_lowest_form_eV": {"r²SCAN": 2.68}}], "lowest_route_along_[1-210]": {"hops_in_a_repeat": 10, "repeat_A": {"[1-210]": 2.7, "[10-1-1]": 0.0}, "highest_hop": 3, "migration_barrier_eV": {"r²SCAN": 2.38, "PBEsol": 2.43, "RPBE": 2.19}}, "lowest_route_along_[10-1-1]": {"hops_in_a_repeat": 14, "repeat_A": {"[1-210]": 0.0, "[10-1-1]": 6.33}, "highest_hop": 8, "migration_barrier_eV": {"r²SCAN": 2.68, "PBEsol": 2.76, "RPBE": 2.48}}}, {"defect": "Rh as an interstitial, or on a site beside an interstitial Ru atom", "not_calculated": "The learned potential put this defect's forms, and any routes that it found, over 1 eV above another's."}], "result": {"in the perfect crystal": {"carried_in_r²SCAN_by": "Rh in place of Ru, with one Ru vacancy", "activation_energy_eV": {"r²SCAN": 5.16, "PBEsol": 5.46, "RPBE": 4.8}}, "along [1-210]": {"carried_in_r²SCAN_by": "Rh in place of Ru, with one Ru vacancy", "activation_energy_eV": {"r²SCAN": 3.8, "PBEsol": 4.01, "RPBE": 3.56}}, "along [10-1-1]": {"carried_in_r²SCAN_by": "Rh in place of Ru, with one Ru vacancy", "activation_energy_eV": {"r²SCAN": 4.1, "PBEsol": 4.34, "RPBE": 3.84}}, "segregation_energy_eV_negative_if_bound": {"r²SCAN": -0.09, "PBEsol": -0.08, "RPBE": -0.09}, "easiest_top_over_the_lowest_state_in_the_perfect_crystal_eV": {"r²SCAN": 3.71, "PBEsol": 3.93, "RPBE": 3.46}, "easiest_direction_less_the_perfect_crystal_eV": {"r²SCAN": -1.36, "PBEsol": -1.45, "RPBE": -1.24}, "agreement": "The methods agree on the sign. In r²SCAN, PBEsol and RPBE the activation energy is lower along the boundary. They span 0.21 eV, or 14% of the largest.", "with_the_segregation_energy_counted": {"about": "That difference plus the segregation energy is the change in the activation energy of the flux of Rh, while it's dilute and in equilibrium with the perfect crystal. A strongly bound one soon fills its sites, and then gains less.", "easiest_direction_less_the_perfect_crystal_eV": {"r²SCAN": -1.45, "PBEsol": -1.53, "RPBE": -1.33}, "agreement": "The methods agree on the sign. In r²SCAN, PBEsol and RPBE that flux has a lower activation energy along the boundary. They span 0.20 eV, or 13% of the largest."}, "log10_rates": {"about": "The common logarithm of (kT/h) exp(−E/kT), per second, with that activation energy as E. The prefactor is assumed, and entropies and correlation are left out, so it may be off by a few powers of ten.", "at_100_C": {"easiest direction": {"r²SCAN": -38.4, "PBEsol": -41.3, "RPBE": -35.2, "spread": 6.1}, "perfect crystal": {"r²SCAN": -56.8, "PBEsol": -60.9, "RPBE": -51.9, "spread": 9.0}}, "at_400_C": {"easiest direction": {"r²SCAN": -15.3, "PBEsol": -16.9, "RPBE": -13.5, "spread": 3.4}, "perfect crystal": {"r²SCAN": -25.5, "PBEsol": -27.7, "RPBE": -22.8, "spread": 4.9}}}}, "structures": {"of": "Rh in place of Ru, with one Ru vacancy, at the boundary, relaxed in r²SCAN", "cell_A": [[5.4082, 6.3328, 0.0], [-5.4082, 6.3328, 0.0], [0.0, 0.0, 25.3881]], "boundary_at_z_A": 12.69, "symbols": "Ru Ru Ru Ru Ru Ru Ru Ru Ru Ru Ru Ru Ru Ru Ru Ru Ru Ru Ru Ru Ru Ru Ru Ru Ru Ru Ru Ru Ru Ru Ru Ru Ru Ru Ru Ru Ru Ru Ru Ru Ru Ru Ru Ru Ru Ru Ru Ru Ru Ru Ru Ru Ru Ru Ru Ru Ru Ru Ru Ru Ru Ru Ru Ru Ru Ru Ru Ru Ru Ru Ru Ru Ru Ru Ru Ru Ru Ru Ru Ru Ru Ru Ru Ru Ru Ru Ru Ru Ru Ru Ru Ru Ru Ru Ru Ru Ru Ru Ru Ru Ru Ru Ru Ru Ru Ru Ru Ru Ru Ru Ru Ru Ru Ru Ru Ru Ru Ru Ru Ru Ru Ru Ru Ru Ru Ru Rh", "lowest_form_A": [[-2.7, 10.18, 0.0], [-2.7, 7.59, 0.0], [-1.35, 12.03, 1.31], [-1.35, 9.3, 1.95], [-1.35, 9.3, 23.44], [-1.35, 12.03, 24.08], [0.0, 3.85, 0.0], [0.0, 1.26, 0.0], [1.35, 5.7, 1.31], [1.35, 2.97, 1.95], [1.35, 2.97, 23.44], [1.35, 5.7, 24.08], [0.0, 10.18, 0.0], [0.0, 7.59, 0.0], [1.35, 12.03, 1.31], [1.35, 9.3, 1.95], [1.35, 9.3, 23.44], [1.35, 12.03, 24.08], [2.7, 10.18, 0.0], [2.7, 7.59, 0.0], [4.06, 12.03, 1.31], [4.06, 9.3, 1.95], [4.06, 9.3, 23.44], [4.06, 12.03, 24.08], [-2.7, 7.3, 2.94], [-2.7, 11.05, 3.46], [-1.35, 9.06, 4.55], [-1.35, 6.48, 5.04], [-2.7, 10.78, 6.12], [-2.7, 8.19, 6.65], [-1.35, 12.51, 7.7], [-1.35, 9.93, 8.22], [-2.7, 7.94, 9.3], [-2.7, 11.68, 9.81], [-1.42, 9.66, 10.84], [-1.37, 7.0, 11.4], [-1.37, 7.0, 13.99], [-1.42, 9.66, 14.55], [-2.7, 11.68, 15.58], [-2.7, 7.94, 16.08], [-1.35, 9.93, 17.16], [-1.35, 12.51, 17.69], [-2.7, 8.19, 18.74], [-2.7, 10.78, 19.27], [-1.35, 6.47, 20.35], [-1.35, 9.06, 20.84], [-2.7, 11.05, 21.93], [-2.7, 7.3, 22.45], [0.0, 0.97, 2.93], [0.0, 4.72, 3.46], [1.35, 2.73, 4.55], [1.35, 0.14, 5.04], [0.0, 4.46, 6.1], [0.0, 1.86, 6.64], [1.35, 6.18, 7.7], [1.35, 3.6, 8.22], [0.0, 1.6, 9.29], [0.0, 5.35, 9.84], [1.42, 3.33, 10.84], [1.38, 0.67, 11.4], [-0.03, 2.49, 12.69], [0.01, 5.09, 12.69], [1.38, 0.66, 13.99], [1.42, 3.33, 14.55], [0.0, 5.35, 15.55], [0.0, 1.6, 16.1], [1.35, 3.6, 17.16], [1.35, 6.18, 17.69], [0.0, 1.86, 18.74], [0.0, 4.46, 19.29], [1.35, 0.14, 20.35], [1.35, 2.73, 20.84], [0.0, 4.72, 21.93], [0.0, 0.97, 22.45], [0.0, 7.3, 2.93], [0.0, 11.05, 3.46], [1.35, 9.06, 4.54], [1.35, 6.48, 5.04], [-0.0, 10.79, 6.1], [0.0, 8.2, 6.64], [1.35, 12.52, 7.69], [1.35, 9.92, 8.18], [0.0, 7.93, 9.29], [0.0, 11.68, 9.84], [1.37, 9.7, 10.74], [1.36, 6.98, 11.38], [0.04, 8.82, 12.69], [0.0, 11.42, 12.69], [1.36, 6.98, 14.0], [1.37, 9.7, 14.64], [0.0, 11.68, 15.55], [0.0, 7.93, 16.1], [1.35, 9.92, 17.21], [1.35, 12.52, 17.7], [0.0, 8.2, 18.74], [-0.0, 10.79, 19.29], [1.35, 6.47, 20.35], [1.35, 9.06, 20.85], [0.0, 11.05, 21.93], [0.0, 7.3, 22.45], [2.7, 7.3, 2.93], [2.7, 11.05, 3.46], [4.06, 9.06, 4.54], [4.06, 6.48, 5.04], [2.7, 10.8, 6.09], [2.71, 8.19, 6.64], [4.06, 12.52, 7.69], [4.06, 9.92, 8.18], [2.71, 7.93, 9.26], [2.71, 11.7, 9.8], [4.04, 9.7, 10.74], [4.05, 6.98, 11.38], [2.71, 8.82, 12.69], [2.71, 11.44, 12.69], [4.05, 6.98, 14.0], [4.04, 9.7, 14.64], [2.71, 11.7, 15.6], [2.71, 7.93, 16.13], [4.06, 9.92, 17.21], [4.06, 12.52, 17.7], [2.71, 8.19, 18.75], [2.7, 10.8, 19.3], [4.06, 6.47, 20.35], [4.06, 9.06, 20.85], [2.7, 11.05, 21.93], [2.7, 7.3, 22.45], [-2.7, 11.28, 12.69]], "top_of_the_easiest_route_A": [[-2.7, 10.18, 0.0], [-2.7, 7.59, 0.0], [-1.35, 12.03, 1.31], [-1.35, 9.3, 1.95], [-1.35, 9.3, 23.44], [-1.35, 12.03, 24.08], [0.0, 3.85, 0.0], [0.0, 1.26, 0.0], [1.35, 5.7, 1.31], [1.35, 2.97, 1.95], [1.35, 2.97, 23.44], [1.35, 5.7, 24.08], [0.0, 10.18, 0.0], [0.0, 7.59, 0.0], [1.35, 12.03, 1.31], [1.35, 9.3, 1.95], [1.35, 9.3, 23.44], [1.35, 12.03, 24.08], [2.7, 10.18, 0.0], [2.7, 7.59, 0.0], [4.06, 12.03, 1.31], [4.06, 9.3, 1.95], [4.06, 9.3, 23.44], [4.06, 12.03, 24.08], [-2.71, 7.3, 2.92], [-2.71, 11.06, 3.46], [-1.36, 9.07, 4.54], [-1.35, 6.48, 5.03], [-2.72, 10.79, 6.1], [-2.72, 8.21, 6.63], [-1.36, 12.55, 7.72], [-1.37, 9.94, 8.16], [-2.71, 7.97, 9.29], [-3.31, 10.93, 10.53], [-1.37, 6.96, 11.4], [-2.81, 8.89, 12.48], [-2.65, 11.43, 12.96], [-1.34, 6.98, 13.99], [-1.38, 9.66, 14.58], [-2.69, 11.67, 15.63], [-2.69, 7.93, 16.11], [-1.34, 9.93, 17.19], [-1.34, 12.52, 17.71], [-2.7, 8.19, 18.75], [-2.7, 10.79, 19.3], [-1.35, 6.47, 20.35], [-1.35, 9.06, 20.85], [-2.7, 11.05, 21.94], [-2.7, 7.3, 22.46], [-0.0, 0.97, 2.93], [-0.0, 4.73, 3.45], [1.34, 2.74, 4.54], [1.35, 0.14, 5.03], [-0.01, 4.46, 6.1], [-0.0, 1.87, 6.64], [1.37, 6.18, 7.7], [1.35, 3.6, 8.21], [-0.01, 1.59, 9.29], [-0.07, 5.36, 9.75], [1.36, 0.55, 11.41], [0.03, 2.46, 12.52], [0.04, 5.05, 12.65], [1.38, 0.66, 13.98], [1.36, 3.34, 14.57], [0.01, 5.34, 15.58], [0.02, 1.59, 16.12], [1.36, 3.6, 17.2], [1.35, 6.19, 17.71], [0.01, 1.86, 18.76], [0.01, 4.46, 19.29], [1.36, 0.14, 20.35], [1.36, 2.73, 20.85], [0.0, 4.72, 21.94], [0.0, 0.97, 22.46], [0.0, 7.3, 2.93], [-0.0, 11.06, 3.45], [1.34, 9.06, 4.54], [1.34, 6.48, 5.04], [-0.0, 10.79, 6.08], [-0.01, 8.2, 6.64], [1.36, 12.53, 7.66], [1.36, 9.93, 8.16], [0.02, 7.91, 9.24], [0.04, 11.7, 9.74], [1.41, 9.69, 10.74], [1.38, 6.94, 11.36], [0.07, 8.78, 12.68], [0.02, 11.37, 12.74], [1.36, 6.99, 14.03], [1.37, 9.68, 14.64], [0.0, 11.67, 15.58], [0.01, 7.92, 16.14], [1.36, 9.92, 17.21], [1.36, 12.51, 17.7], [0.01, 8.19, 18.76], [0.0, 10.79, 19.3], [1.36, 6.47, 20.35], [1.36, 9.06, 20.85], [0.0, 11.05, 21.94], [0.0, 7.3, 22.46], [2.7, 7.3, 2.94], [2.7, 11.05, 3.46], [4.05, 9.06, 4.54], [4.05, 6.47, 5.05], [2.7, 10.8, 6.07], [2.69, 8.18, 6.64], [4.02, 12.54, 7.68], [4.04, 9.92, 8.17], [2.71, 7.89, 9.23], [2.66, 11.7, 9.76], [4.03, 9.71, 10.73], [4.01, 6.83, 11.35], [2.68, 8.78, 12.68], [2.74, 11.38, 12.73], [4.11, 7.02, 13.99], [4.09, 9.67, 14.58], [2.72, 11.67, 15.58], [2.73, 7.93, 16.14], [4.07, 9.93, 17.2], [4.06, 12.52, 17.7], [2.72, 8.19, 18.76], [2.71, 10.79, 19.3], [4.06, 6.47, 20.35], [4.06, 9.06, 20.85], [2.71, 11.05, 21.94], [2.71, 7.3, 22.46], [-1.2, 9.67, 10.73]]}, "run_times": ["search for forms and paths on the learned potential PET-MAD, 20 runs (95 to 128 atoms): 2 to 2,223 s each on 8 vCPUs (AMD EPYC, Intel Xeon).", "search for forms and paths on the learned potential PET-MAD, 2 runs (127 to 129 atoms): 1,140 to 6,463 s each on 16 vCPUs (AMD EPYC, Intel Xeon).", "force constants on the learned potential PET-MAD, from which DFT's optimiser starts, 19 runs (127 to 128 atoms): 41 to 153 s each on 8 vCPUs (AMD EPYC, Intel Xeon).", "r²SCAN relaxations of forms, paths and saddles in the DFT code, 22 runs (127 to 128 atoms): 12 to 110 s each on one H100.", "r²SCAN single point, with a search for lower electronic states, in the DFT code, 19 runs (127 to 128 atoms): 41 to 60 s each on one H100.", "PBEsol stresses of the perfect crystal, for its lattice, in the DFT code (2 atoms): 13 s on 16 vCPUs (AMD EPYC).", "PBEsol single point, with a search for lower electronic states, in the DFT code, 5 runs (127 to 128 atoms): 20 to 25 s each on one H100.", "RPBE stresses of the perfect crystal, for its lattice, in the DFT code (2 atoms): 13 s on 16 vCPUs (AMD EPYC).", "RPBE single point, with a search for lower electronic states, in the DFT code, 5 runs (127 to 128 atoms): 21 to 25 s each on one H100.", "r²SCAN single point, with a search for lower electronic states, in the DFT code (128 atoms): 682 s on 16 vCPUs (AMD EPYC).", "PBEsol single point, with a search for lower electronic states, in the DFT code (128 atoms): 284 s on 16 vCPUs (AMD EPYC).", "RPBE single point, with a search for lower electronic states, in the DFT code (128 atoms): 331 s on 16 vCPUs (AMD EPYC).", "r²SCAN relaxations of forms, paths and saddles in the DFT code, 9 runs (95 to 96 atoms): 211 to 660 s each on 8 vCPUs (AMD EPYC 9755).", "r²SCAN single point, with a search for lower electronic states, in the DFT code, 9 runs (95 to 96 atoms): 676 to 1,341 s each on 8 vCPUs (AMD EPYC, AMD EPYC 9755).", "PBEsol single point, with a search for lower electronic states, in the DFT code, 4 runs (95 to 96 atoms): 238 to 681 s each on 8 vCPUs (AMD EPYC, AMD EPYC 9755).", "RPBE single point, with a search for lower electronic states, in the DFT code, 4 runs (95 to 96 atoms): 251 to 671 s each on 8 vCPUs (AMD EPYC, AMD EPYC 9755)."]}